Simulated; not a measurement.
{"formula": "HgIn2Te4", "space_group": "I-4", "property": "piezoelectric response", "method": {"name": "r²SCAN+rVV10, from the Berry phases and stresses of strained cells, the Born charges and the vibrations at Γ, at 0 K, with the response to a field in r²SCAN", "program": "dft", "known_error": "In our tests of r²SCAN on three crystals like wurtzite, d₃₃ was 2 to 20% from the measured one, and a soft crystal's coefficients, or those whose electrons' and atoms' parts largely cancel, can be much further off."}, "notes": ["The coefficients are the independent ones of one domain, in Voigt's notation, with x along a and y in the plane of a and b. e is for a held strain, and d for a free crystal. Both change sign in the inverted crystal.", "The values leave out spin–orbit coupling.", "The remaining notes are on the crystal's structure and ground state.", "Without spin–orbit coupling, a narrow gap in r²SCAN+rVV10 of a compound of Sb, Te, Hg or Tl can be too wide as well as too narrow.", "With spin–orbit coupling a gap in r²SCAN+rVV10 is usually too narrow, so it needn't be nearer the real one than the gap without."], "caution": "Some of these results are doubtful; see the notes after them.", "structure": {"cell": {"a": 6.284, "c": 12.457}, "sites": [["Hg", "2a", 0, 0, 0], ["In", "2b", 0, 0, 0.5], ["In", "2c", 0, 0.5, 0.25], ["Te", "8g", 0.2221, 0.2732, 0.6383]], "relaxed_in": "r²SCAN+rVV10", "starting_structure": "a measured one from the Crystallography Open Database"}, "values": {"largest_longitudinal_e_C_per_m2": 0.24, "largest_longitudinal_d_pC_per_N": 5.8, "largest_shear_d_pC_per_N": 11.0, "size_of_hydrostatic_d_pC_per_N": 0.0, "largest_longitudinal_g_mV_m_per_N": 46.5, "largest_thickness_coupling_k2_percent": 0.8, "largest_shear_thickness_coupling_k2_percent": 1.8, "largest_clamped_film_e31f_C_per_m2": 0.23, "largest_harvesting_figure_GPa": 0.43, "e_C_per_m2": {"e14": 0.2, "e15": -0.01, "e31": 0.01, "e36": 0.23}, "d_pC_per_N": {"d14": 9.6, "d15": -0.5, "d31": 0.6, "d36": 10.9}, "elastic_constants_GPa": {"C11": 40.4, "C12": 22.1, "C13": 23.8, "C33": 41.6, "C44": 21.1, "C66": 20.7, "C16": 0.1}}, "ground_state": {"method": "r²SCAN+rVV10", "program": "dft", "energy_above_hull_meV_per_atom": 0, "magnetic_order": "none"}, "notes_on_the_results": {"notes": ["The longitudinal e is largest in size along (x, y, z) = (0.58, 0.58, 0.58), at +0.24 C/m². Of that, −0.62 comes from the electrons with the atoms held, and +0.86 from the atoms' shifts.", "A plate's most nearly longitudinal thickness vibration has a coupling k² of up to 0.8%, with the plate's normal along (x, y, z) = (0.58, 0.58, 0.58). Along it, the static permittivity with the cell held is 13.9, and the stiffness against stretching is 57 GPa. A shear thickness vibration's k² is up to 1.8%, with the normal along (x, y, z) = (0.70, 0.00, 0.71). Its motion is along (x, y, z) = (0.00, 1.00, 0.00), with an e of 0.21 C/m² in size and a stiffness at zero field of 20.9 GPa. The static permittivity along that normal is 13.8.", "In a film that its substrate holds in the plane, the transverse coefficient e₃₁,f, which is the charge on its faces for a stretch in the plane, is up to 0.23 C/m² in size, with the film's normal along c. With that normal, e₃₁,f is −0.23 C/m² for a stretch along (x, y, z) = (−0.69, 0.73, 0.00), against +0.23 for one across that. Of the −0.23, +0.53 comes from the electrons with the atoms held, and −0.76 from the atoms' shifts. The harvesting figure e₃₁,f²/ε is up to 0.43 GPa, with the normal along c, where the film's relative permittivity is 13.5.", "In size, the largest longitudinal d is 5.8 pC/N, along (x, y, z) = (0.58, 0.58, 0.58). The largest voltage coefficient g of a plate with electrodes on its faces, which is d over the free crystal's permittivity, both along its normal, is 46.5 mV m/N, along (x, y, z) = (0.58, 0.58, 0.58). The largest shear coefficient of any cut is 11.0 pC/N in size, with the field along c, and the shear in the plane normal to the field. The crystal isn't polar, so an equal pressure on all sides gives no polarisation.", "The electrons' and the atoms' parts largely cancel, so e and the figures that follow from it are rough."]}, "run_times": {"this_property": ["r²SCAN+rVV10 finite-difference Γ-point phonons with their ground state (7 atoms, 5×5×5 k-mesh): 4.4 min on 4 vCPUs (Intel Xeon 6975P-C).", "r²SCAN DFPT permittivity and Born charges with their ground state (7 atoms, 5×5×5 k-mesh, 9×9×9 k-mesh for the density and further k-points of its own for the field's response): 79 s on 16 vCPUs (AMD EPYC).", "r²SCAN+rVV10 single point with Berry-phase polarisation, 5 runs (7 atoms, 8×8×8 k-mesh): 2.2 to 10 min each on 4 vCPUs (Intel Xeon), summing to 26 min.", "Together these used 2.4 vCPU-hours."]}}